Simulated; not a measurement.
{"material": "amorphous Si₅₀N₃₅H₁₅ at 2.273 g/cm³", "family": "covalent amorphous films", "design": {"base": "Si", "second": "N", "second_percent": 35, "third": "H", "third_percent": 15, "fourth": null, "fourth_percent": 0, "packing": 86}, "nominal_atomic_percent": {"H": 15.0, "N": 35.0, "Si": 50.0}, "method": "One cell of this glass, which learned potentials quenched from the melt and DFT then relaxed. One cell's values scatter about the glass's. Springs hindered gas molecules from forming while it was hot, and where there is Si they also hinder any O from bonding to C or H. The density is an input. So fast a quench leaves far more dangling bonds than a real film has, and the composition may really crystallise or unmix. VASP then calculated the cells in r²SCAN+rVV10 at one k-point, without spin. A cell counts as relaxed if no force is over 0.15 eV/Å. A learned potential proposes how the ions follow a strain or a field, and directions in which it slides are pinned. That can leave one cell's modulus a fifth too high. The moduli are Voigt's averages, an upper bound. Neighbours are counted within 0.4 Å of the sum of their covalent radii but not across four-membered rings, and their means are over the atoms other than hydrogen. The mean bond length averages each kind of bond's median, and leaves out bonds to hydrogen. The formation energy is from the elements' crystals and molecules, whose runs had their own cutoff and k-meshes, with no correction. The electrons' responses are plain r²SCAN's. The spectrum is of independent electrons on a finer mesh, with the empty bands raised by HSE06's shift. The index is at 633 nm, from ε∞ in a finite field, with that spectrum's dispersion. A defect's absorption can pull a cell's index below √ε∞.", "check_against_measurements": {"summary": "Against measurements on deposited films, at their measured densities, this method's mean error, and its root-mean-square error in a change, were: Young's modulus 15% high and 31% (9 cases, and 4 with no value); index 31% high and 76% (10 cases, and 7 with no value); dielectric constant κ 4% low and 23% (13 cases, and 1 with no value). Over amorphous materials of all sorts, they were 1% high and 2% for 50 bond lengths, and 1% high and 13% for 53 coordination numbers. The index did no better than predicting no change. No formation energy or thermal conductivity was compared.", "properties": {"Young's modulus": {"bar": "missed, with an error in a change of 31%, against a bar of 22% and 143% for predicting no change", "least_change_taken_as_resolved": "37%"}, "dielectric constant κ": {"bar": "missed, with an error in a change of 23%, against a bar of 15% and 40% for predicting no change", "least_change_taken_as_resolved": "27%"}, "mean bond length": {"bar": "missed, with an error in a change of 2.7% among films, against a bar of 2% and 22% for predicting no change", "least_change_taken_as_resolved": "4%"}, "mean coordination number": {"bar": "missed, with an error in a change of 13% (15% among films), against a bar of 10% and 69% for predicting no change", "least_change_taken_as_resolved": "17%"}}, "failed": {"refractive index": "an error in a change of 76%, against a bar of 3.5% and 18% for predicting no change"}}, "atoms_in_the_cell": {"H": 17, "N": 39, "Si": 56}, "density_g_per_cm3": 2.273, "youngs_modulus_gpa": 118.27, "mean_coordination": 3.558, "mean_bond_length_angstrom": 1.94, "formation_energy_ev_per_atom": -0.523, "pressure_gpa": -3.508, "static_dielectric_constant": 9.922, "refractive_index": 2.482, "bulk_modulus_gpa": 68.651, "shear_modulus_gpa": 48.756, "electronic_dielectric_constant": 6.757, "hse06_gap_between_levels_at_gamma_ev": 0.783, "failures": [], "structure_from_the_learned_potential": {"cubic_cell_side_angstrom": 11.599, "positions_angstrom": {"H": [[10.856, 3.049, 1.013], [11.517, 2.687, 10.017], [2.902, 8.913, 1.498], [6.912, 9.581, 0.301], [2.068, 8.105, 11.137], [0.964, 1.423, 4.451], [6.438, 1.516, 11.332], [5.318, 10.124, 9.448], [4.415, 3.345, 8.623], [8.392, 10.802, 8.64], [4.275, 1.328, 10.624], [3.263, 0.155, 1.081], [1.434, 6.2, 1.576], [5.07, 0.315, 3.104], [8.204, 6.555, 5.012], [4.096, 6.102, 3.444], [5.446, 5.566, 0.664]], "N": [[7.009, 3.562, 1.211], [8.879, 1.56, 1.934], [11.0, 0.5, 8.817], [9.11, 7.467, 10.105], [6.622, 3.819, 6.76], [6.057, 1.17, 7.916], [1.697, 1.822, 2.139], [9.096, 10.107, 8.384], [8.09, 3.452, 4.051], [10.474, 4.893, 5.383], [9.7, 10.45, 1.78], [6.645, 5.92, 2.98], [8.804, 2.26, 8.062], [5.714, 6.434, 5.573], [8.66, 9.932, 5.65], [7.985, 6.103, 0.555], [4.356, 8.881, 6.656], [9.422, 5.685, 2.897], [3.872, 2.029, 6.364], [7.101, 8.158, 7.278], [1.72, 0.922, 10.766], [10.069, 0.414, 4.238], [7.569, 11.12, 3.358], [6.334, 7.156, 9.991], [10.863, 3.06, 3.417], [5.21, 3.915, 4.417], [10.053, 7.826, 1.034], [6.025, 9.323, 4.885], [11.023, 2.254, 6.236], [10.806, 5.283, 0.388], [7.075, 3.451, 9.572], [8.915, 2.594, 10.997], [7.608, 8.861, 0.443], [9.74, 4.737, 9.304], [10.889, 0.773, 0.08], [0.935, 10.689, 1.351], [6.296, 1.511, 5.118], [10.697, 9.844, 10.762], [8.259, 8.401, 3.213]], "Si": [[6.969, 2.554, 8.036], [8.829, 3.293, 9.444], [5.306, 0.933, 6.452], [3.836, 10.098, 9.625], [5.34, 5.632, 4.072], [6.722, 5.267, 1.368], [9.889, 2.024, 0.641], [4.66, 10.28, 5.613], [1.991, 6.496, 5.259], [10.484, 8.125, 10.944], [1.873, 4.276, 4.559], [5.819, 8.094, 6.089], [7.598, 9.661, 4.277], [1.798, 5.167, 10.209], [0.636, 7.204, 9.65], [10.087, 1.261, 7.406], [0.7, 8.152, 4.103], [10.679, 10.378, 9.07], [0.728, 8.981, 7.888], [2.513, 1.347, 3.641], [9.967, 11.086, 5.743], [7.66, 7.439, 11.072], [1.847, 0.551, 0.896], [0.854, 3.342, 2.6], [9.598, 6.139, 1.233], [3.186, 0.831, 9.745], [3.229, 6.013, 7.284], [3.75, 2.991, 4.893], [0.607, 9.946, 5.655], [6.412, 0.83, 3.532], [5.677, 5.34, 7.0], [9.171, 6.313, 8.774], [6.929, 6.748, 8.369], [0.149, 3.869, 6.165], [11.067, 5.187, 10.282], [3.256, 8.428, 7.94], [1.744, 9.567, 2.439], [4.609, 6.809, 10.206], [9.104, 0.098, 2.811], [0.874, 4.983, 0.908], [8.628, 9.005, 7.132], [2.602, 10.693, 4.362], [10.473, 7.544, 7.289], [6.68, 3.214, 5.126], [10.948, 10.753, 0.618], [3.494, 8.572, 11.361], [1.736, 4.292, 7.985], [7.193, 2.773, 11.206], [3.354, 2.508, 7.981], [0.112, 1.233, 10.218], [11.223, 6.477, 5.435], [8.852, 8.939, 1.653], [8.105, 6.692, 3.556], [7.583, 2.567, 2.535], [9.677, 4.278, 3.939], [11.026, 1.781, 4.569]]}}, "structure_relaxed_by_dft": {"cubic_cell_side_angstrom": 11.599, "positions_angstrom": {"H": [[10.874, 3.068, 1.024], [11.555, 2.686, 10.004], [2.838, 8.874, 1.747], [7.056, 9.66, 0.185], [2.123, 8.312, 11.192], [0.957, 1.433, 4.516], [6.436, 1.537, 11.311], [5.346, 10.148, 9.186], [4.373, 3.313, 8.735], [8.382, 10.825, 8.661], [4.302, 1.183, 10.605], [3.27, 0.158, 1.118], [1.46, 6.206, 1.559], [5.067, 0.32, 3.045], [8.189, 6.56, 5.022], [4.05, 6.087, 3.394], [5.447, 5.623, 0.628]], "N": [[7.005, 3.591, 1.189], [8.862, 1.575, 1.912], [10.989, 0.475, 8.823], [9.218, 7.448, 10.137], [6.612, 3.821, 6.746], [6.085, 1.181, 7.893], [1.659, 1.817, 2.164], [9.064, 10.112, 8.383], [8.064, 3.443, 4.036], [10.454, 4.868, 5.401], [9.694, 10.467, 1.783], [6.628, 5.919, 2.977], [8.811, 2.264, 8.065], [5.677, 6.427, 5.552], [8.596, 9.993, 5.636], [8.007, 6.139, 0.576], [4.301, 8.854, 6.579], [9.407, 5.673, 2.907], [3.877, 2.048, 6.402], [7.071, 8.154, 7.238], [1.729, 0.868, 10.764], [10.053, 0.434, 4.23], [7.555, 11.152, 3.336], [6.419, 7.116, 9.956], [10.843, 3.059, 3.424], [5.177, 3.916, 4.42], [10.081, 7.827, 1.1], [5.993, 9.343, 4.854], [11.001, 2.251, 6.252], [10.819, 5.28, 0.371], [7.1, 3.476, 9.556], [8.922, 2.629, 10.998], [7.65, 8.874, 0.417], [9.811, 4.748, 9.28], [10.882, 0.783, 0.075], [0.925, 10.691, 1.372], [6.259, 1.509, 5.093], [10.702, 9.839, 10.786], [8.227, 8.415, 3.21]], "Si": [[6.991, 2.567, 8.029], [8.87, 3.325, 9.435], [5.301, 0.922, 6.449], [3.885, 10.066, 9.491], [5.295, 5.634, 4.047], [6.727, 5.303, 1.351], [9.9, 2.05, 0.635], [4.614, 10.281, 5.577], [1.918, 6.49, 5.301], [10.597, 8.103, 11.024], [1.829, 4.257, 4.606], [5.791, 8.095, 6.049], [7.567, 9.693, 4.257], [1.922, 5.079, 10.366], [0.806, 7.148, 9.865], [10.082, 1.239, 7.42], [0.667, 8.137, 4.119], [10.664, 10.335, 9.08], [0.632, 8.873, 7.946], [2.467, 1.354, 3.672], [9.96, 11.079, 5.726], [7.732, 7.452, 11.049], [1.846, 0.539, 0.91], [0.824, 3.347, 2.599], [9.626, 6.141, 1.247], [3.176, 0.752, 9.729], [3.224, 5.957, 7.308], [3.726, 3.011, 4.937], [0.555, 9.908, 5.739], [6.388, 0.84, 3.506], [5.676, 5.34, 6.99], [9.289, 6.353, 8.77], [7.022, 6.736, 8.327], [0.111, 3.876, 6.244], [11.157, 5.222, 10.251], [3.178, 8.414, 7.837], [1.711, 9.572, 2.49], [4.709, 6.699, 10.156], [9.094, 0.116, 2.799], [0.884, 4.98, 0.919], [8.582, 9.035, 7.1], [2.505, 10.698, 4.422], [10.401, 7.604, 7.207], [6.65, 3.21, 5.111], [10.949, 10.763, 0.623], [3.622, 8.544, 11.205], [1.728, 4.263, 8.086], [7.2, 2.795, 11.183], [3.343, 2.485, 8.027], [0.119, 1.221, 10.211], [11.145, 6.486, 5.404], [8.863, 8.946, 1.663], [8.086, 6.699, 3.559], [7.57, 2.589, 2.512], [9.655, 4.272, 3.953], [11.0, 1.795, 4.578]]}}, "run_times": ["melt and quenches on learned NEPs in LAMMPS, and an anneal on PET-MAD-S 1.6, 6 runs (112 atoms): 2,722 to 2,880 s each on 4 vCPUs (Intel Xeon).", "r²SCAN+rVV10 relaxation in VASP, 6 runs (112 atoms): 470 to 1,614 s each on 16 vCPUs (AMD EPYC, Intel Xeon).", "r²SCAN response to a field in VASP, 4 runs (112 atoms): 1,393 to 2,874 s each on 16 vCPUs (AMD EPYC, Intel Xeon).", "r²SCAN response to a field in VASP (again, by damped steps, as the Born charges had missed their sum rule), 2 runs (112 atoms): 1,829 to 5,872 s each on 16 vCPUs (AMD EPYC, Intel Xeon).", "r²SCAN+rVV10 force constants in VASP, 4 runs (112 atoms): 749 to 994 s each on 16 vCPUs (AMD EPYC, Intel Xeon).", "r²SCAN+rVV10 elastic constants in VASP, 6 runs (112 atoms): 845 to 2,020 s each on 16 vCPUs (AMD EPYC, Intel Xeon).", "HSE06 levels in VASP, 4 runs (112 atoms): 119 to 176 s each on 16 vCPUs (AMD EPYC, Intel Xeon).", "r²SCAN optical spectrum in VASP, 4 runs (112 atoms): 587 to 906 s each on 16 vCPUs (AMD EPYC)."]}